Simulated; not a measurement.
{"fragment": "I", "formula": "I", "covered_by": "Cl*, 12 in the cell, or 8.2 a nm²", "face": "θ-CuAl₂(001)", "about": "Part of a network of reactions for the thermal atomic layer deposition of CuAl2 on itself. The slab was cut from the crystal at rev-vdW-DF2's lattice (a = 6.044, c = 4.870 Å), and is 7.1 Å thick, with its lowest 55% of atoms held and Al outermost. In rev-vdW-DF2 it had the lowest surface energy of 29 endings of 9 low-index faces that aren't polar, each in its smallest cell, at chemical potentials midway between those of the film's equilibria with its two neighbouring solids. In rev-vdW-DF2's tests of this slab with Cl, CO and an adatom, a finer k-mesh than the energies' moved an energy of adsorption by up to 0.07 eV (5.8%), a wider cell (where the site was the same) by 0.02 eV (1.8%), and more held layers by 0.10 eV (8.0%), where the percentages are of those energies' mean size. The film is taken to be this form of the crystal, though it may grow in another, or be amorphous.", "method": "Plane-wave PAW DFT in our DFT code. rev-vdW-DF2 made the structures and vibrations, from starts that learned potentials proposed, and r²SCAN+rVV10, optB88-vdW and RPBE are single points on those structures. optB88-vdW is close kin to rev-vdW-DF2, so their agreement shows little. RPBE has no dispersion, so it binds large fragments too weakly, to the slab and to each other. A star marks what is adsorbed. Energies are electronic, with no zero-point energy unless they say so. PET-MAD ran with D3 dispersion. The slab is Al64Cu24, with its lowest 48 atoms held, in a cell of 1.46 nm² by 22.5 Å, with a dipole correction. Its k-mesh is 3×3 for structures and 3×3 for energies, which are extrapolated from a Gaussian smearing of 0.2 eV. Each energy had a search for lower electronic states. rev-vdW-DF2's also tested for a magnet, and the other methods have spin only where it found one. In a bond or a structure the slab's atoms are marked (s) and the layer's (l), and z is from the slab's highest atom under the layer alone. Atoms count as bonded within 1.22 times the sum of their covalent radii plus 0.1 Å, and hollows of different stacking aren't told apart. Wavenumbers are with the slab held still, so by the reduced mass the stretch of a bond to one of its atoms is too low, by up to about half where that atom is much the lighter. The layer is held still too, so the stretch of a heavy atom's bond to one of its light atoms can be several times too low. The layer's copies are spectators, and whatever the equation names is added to them. Every structure has that same count, which stay whole on the slab but are arranged anew, and its energy is taken against the layer alone, as its own search arranged it, which needn't be the lowest way. What is added can squeeze the spectators into the rest of a small cell, which can cost more than on a wide face at this coverage. Only a metal atom that is added, bare or in a complex, may bond to spectators, and not if one of its ligands is their like. Any other bond to one counts as another species, and so as another step. Whether such a layer would form, or last at a process's temperature, isn't tested here.", "the_layer_alone_in_rev-vdW-DF2": {"copies_by_their_bonds": {"Cl to 2 Al": 8, "Cl to 1 Al": 4}, "it_rebuilds_the_face": "It moves atoms of the slab by up to about 0.8 Å."}, "known_errors": ["Against 9 binding energies of H, O and small molecules on Ru, Rh and Ir, derived from measurements, the mean absolute error was 0.33 eV (29% of the mean size) in rev-vdW-DF2, 0.49 (43%) in r²SCAN+rVV10, 0.33 (29%) in optB88-vdW and 0.29 (25%) in RPBE. In rev-vdW-DF2, all of them were too strong. RPBE's error is mostly that of NH₃ and two alkanes, which it binds too weakly or not at all. In rev-vdW-DF2, 7 differences between them of over 0.2 eV (0.61 on average) were 25% off, and 100% had the right sign. So rev-vdW-DF2 missed our pass mark (0.2 eV and 25%, with differences under 50% off and 85% right in sign). Trends between faces are barely tested. No measured case had a halogen, a precursor or a large ligand, or was on Mo or a compound.", "That check is of clean faces. Among spectators only two values were checked, water's binding among O on Ru and CO's barrier to burning among O on Rh (with 0.44 of a layer, against the measured 0.5), and the mean absolute error was 0.18 eV (20% of the mean size) in rev-vdW-DF2, 0.33 (37%) in r²SCAN+rVV10, 0.18 (21%) in optB88-vdW and 0.27 (30%) in RPBE. These are too few for a pass.", "A lower arrangement may exist. A fragment that is no step's reactant has seldom had such a start.", "Of 161 random states and tops on covered faces, a search twice as long from another seed found one lower by over 0.1 eV for 29 (18%), by 1.12 eV at most, and only a higher one for 25. It found one for 1 of the 2 that had none.", "In 14 random cases with no spin in the narrower cells, VASP's r²SCAN+rVV10 gave the saddles' heights over their two ends within 0.008 eV of this program's on average (1.0% of their mean size), and 0.04 eV at worst."], "search": "The learned potential PET-MAD relaxed 56 starts, and then 32 changes to the lowest. Another learned potential relaxed the lowest again. DFT relaxed 5 of the proposed structures.", "reaction": "I(g) → I*", "its_energy_eV": {"covered": {"rev-vdW-DF2": -2.16, "r²SCAN+rVV10": -2.02, "optB88-vdW": -2.29, "RPBE": -1.22, "range": "1.07 eV, 56% of their mean size (0.27 eV without RPBE)", "signs": "agree"}, "clean": {"rev-vdW-DF2": -2.84, "r²SCAN+rVV10": -2.98, "optB88-vdW": -2.83, "RPBE": -2.38}}, "rise_from_the_clean_face_eV": {"rev-vdW-DF2": 0.68, "r²SCAN+rVV10": 0.96, "optB88-vdW": 0.54, "RPBE": 1.17, "range": "0.63 eV, 75% of their mean size (0.42 eV without RPBE)", "signs": "agree"}, "in_rev-vdW-DF2": {"bonded": "I to 1 Al", "bonded_on_the_clean_face": "I to 2 Al", "bonds_to_the_slab_Å": {"I1–Al(s)": [2.58]}, "bader_charge_e": -0.6, "work_function_eV": {"the_layer_alone": 5.41, "with_it": 5.44}, "to_the_nearest_spectators_Å": ["I1–Cl(l) 3.58", "I1–Cl(l) 3.69", "I1–Cl(l) 3.78"], "structure_Å": "I1 0.00 0.00 2.28; Al(s) -0.21 0.46 -0.25; Cl(l) -2.94 -1.68 1.13; Cl(l) 2.25 2.90 1.88; Cl(l) 2.31 -2.99 2.11"}, "notes_on_the_results": {"doubts": ["I*, with the layer, moves an atom of the slab by about 1.0 Å, so it doesn't simply lie on the face as that was cut."]}, "run_times": ["a search for a fragment's layers with the learned potential PET-MAD (108 atoms): 1,717 s on 16 vCPUs (AMD EPYC).", "anneals by molecular dynamics, and relaxations with a learned potential, and not DFT (100 atoms): 121 s on one shared H100.", "relaxations with a learned potential, and not DFT, 2 runs (100 to 101 atoms): 1 to 2 s each on one shared H100.", "rev-vdW-DF2 relaxation of a slab in our DFT code, 10 runs (100 to 101 atoms): 125 to 661 s each on 16 vCPUs (AMD EPYC, Intel Xeon).", "rev-vdW-DF2 single point on a slab in our DFT code, with a search for lower electronic states, 3 runs (100 to 101 atoms): 33 to 388 s each on 16 vCPUs (AMD EPYC, Intel Xeon).", "a search for a fragment's poses with the learned potential PET-MAD (89 atoms): 42 s on 16 vCPUs (AMD EPYC).", "a search for a fragment's poses among spectators with the learned potential PET-MAD (101 atoms): 381 s on 16 vCPUs (Intel Xeon).", "r²SCAN+rVV10 single point on a slab in our DFT code, with a search for lower electronic states, 2 runs (100 to 101 atoms): 121 to 174 s each on 16 vCPUs (AMD EPYC).", "optB88-vdW single point on a slab in our DFT code, with a search for lower electronic states, 2 runs (100 to 101 atoms): 47 to 49 s each on 16 vCPUs (AMD EPYC).", "RPBE single point on a slab in our DFT code, with a search for lower electronic states, 2 runs (100 to 101 atoms): 41 to 52 s each on 16 vCPUs (AMD EPYC).", "rev-vdW-DF2 force constants of an adsorbate by finite differences in our DFT code (101 atoms): 691 s on 16 vCPUs (Intel Xeon)."]}